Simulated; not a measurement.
{"material": "amorphous Ga₀.₅Si₀.₅O₁.₀₇N₀.₄₆ on 4H-SiC", "family": "amorphous insulators on GaN and silicon carbide", "design": {"channel": "4H-SiC", "host": "Si", "guest": "Ga", "share": 0.5, "nitrogen": 0.3}, "what": "one periodic stack of amorphous Ga₀.₅Si₀.₅O₁.₀₇N₀.₄₆ and 4H-SiC(0001), with two interfaces", "formula": "Ga24C120H24N26O57Si144", "method": "Quenched from the melt with the learned potential PET-MAD, and partly relaxed in r²SCAN with the channel's inner planes held. The barriers use this stack's line-up, HSE06 edges for the channel, and dielectric-dependent PBE0 edges for the vibrating glass. The channel is two mirrored halves, whose backs are capped with hydrogen and face each other across a gap.", "check_against_measurements": {"summary": "Barriers for holes were compared with 18 photoemission values from three groups, mostly of simple oxides on GaN. A change of insulator within one group's values was 0.63 eV off, against 1.03 eV for predicting no change, but among the metal oxides alone it was hardly better than predicting no change. Barriers for electrons failed the same check (1.6 eV off, no better than no change), and oxynitrides, the interface's own dipole and the other properties are unchecked.", "properties": {"barrier for holes": {"bar": "missed, with an error in a change of 0.63 eV, where 0.5 was allowed and predicting no change gives 1.03", "least_change_taken_as_resolved": "0.65 eV"}}, "failed": {"barrier for electrons": "an error in a change of 1.63 eV, against a bar of 0.50 and 1.60 for predicting no change"}}, "known_limit": "Against 12 measured cases on GaN and SiC, ten of this method's conduction edges were within about 0.8 eV, as often high as low. MgO's was about 3 eV too low, and that of an oxide of Al and Ti 1.5 eV too high. So a change in the barrier for electrons between insulators was no better than predicting none.", "caveats": ["By our own rule, a cell is partly crystallised if its cations' strongest Bragg peak is over half a perfect crystal's. Glassy ones have 0.15 to 0.4 of it, and some lie between.", "The hybrid's gaps of these glasses can miss those of real films by about 2 eV either way. Silica's is 9.9 eV against a measured 8.9 (Afanas'ev and Stesmans, 2000), and MgO's barriers on GaN are 2.3 eV for holes and 0.1 for electrons, against a measured 1.2 and 2.8 (Supardan and colleagues, 2019)."], "against_photoemission": "This very pair wasn't compared. In the check's SiO₂ on 4H-SiC, the insulator's conduction edge over the channel's valence edge is 0.13 eV above one group's measured value, and the barrier for holes is 0.88 eV above one group's measured value. Nitrogen moves the valence edge, and this design may miss by another amount.", "quench_ps": 13.8, "partly_crystallised": false, "strongest_bragg_peak_of_the_cations": 0.162, "barriers_ev": {"electrons": 0.815, "holes": 1.339}, "r2scan_gap_at_one_k_point_ev": 1.555, "largest_force_left_ev_angstrom": 0.093, "structure_from_learned_potential": {"lattice_angstrom": [[9.228, 5.328, 0.0], [-9.228, 5.328, 0.0], [0.0, 0.0, 47.093]], "sites_fractional": [["Si", 0.0029, 0.5042, 0.5842], ["Si", 0.1667, 0.8324, 0.5805], ["Si", 0.9944, 0.9971, 0.5821], ["Si", 0.1732, 0.3414, 0.5826], ["Si", 0.3346, 0.6683, 0.5803], ["Si", 0.3241, 0.1611, 0.5831], ["Si", 0.4993, 0.5014, 0.5822], ["Si", 0.6622, 0.838, 0.5831], ["Si", 0.4995, 0.0032, 0.5795], ["Si", 0.6612, 0.3346, 0.584], ["Si", 0.8316, 0.6693, 0.5819], ["Si", 0.8362, 0.1707, 0.5843], ["C", 0.1666, 0.6654, 0.5682], ["C", 0.3317, 0.002, 0.5677], ["C", 0.1618, 0.1665, 0.5697], ["C", 0.3366, 0.503, 0.5677], ["C", 0.4991, 0.8352, 0.5677], ["C", 0.4943, 0.3315, 0.5702], ["C", 0.664, 0.6691, 0.5692], ["C", 0.8312, 0.003, 0.5692], ["C", 0.6701, 0.1717, 0.5695], ["C", 0.8325, 0.5014, 0.5701], ["C", 0.9993, 0.8339, 0.5683], ["C", 0.0015, 0.3358, 0.5701], ["Si", 0.1661, 0.6656, 0.5283], ["Si", 0.3329, 0.0007, 0.5281], ["Si", 0.1654, 0.1664, 0.529], ["Si", 0.334, 0.5003, 0.528], ["Si", 0.5003, 0.8333, 0.5281], ["Si", 0.499, 0.3329, 0.5291], ["Si", 0.6659, 0.6671, 0.5288], ["Si", 0.8329, 0.0011, 0.5289], ["Si", 0.6684, 0.1683, 0.529], ["Si", 0.8333, 0.5001, 0.5294], ["Si", 0.9996, 0.8333, 0.5284], ["Si", 0.9997, 0.3334, 0.5293], ["C", 0.1667, 0.5, 0.5152], ["C", 0.3333, 0.8333, 0.5152], ["C", 0.1667, 1.0, 0.5152], ["C", 0.3333, 0.3333, 0.5152], ["C", 0.5, 0.6667, 0.5152], ["C", 0.5, 0.1667, 0.5152], ["C", 0.6667, 0.5, 0.5152], ["C", 0.8333, 0.8333, 0.5152], ["C", 0.6667, 1.0, 0.5152], ["C", 0.8333, 0.3333, 0.5152], ["C", 0.0, 0.6667, 0.5152], ["C", 0.0, 0.1667, 0.5152], ["Si", 0.1667, 0.5, 0.475], ["Si", 0.3333, 0.8333, 0.475], ["Si", 0.1667, 1.0, 0.475], ["Si", 0.3333, 0.3333, 0.475], ["Si", 0.5, 0.6667, 0.475], ["Si", 0.5, 0.1667, 0.475], ["Si", 0.6667, 0.5, 0.475], ["Si", 0.8333, 0.8333, 0.475], ["Si", 0.6667, 1.0, 0.475], ["Si", 0.8333, 0.3333, 0.475], ["Si", 0.0, 0.6667, 0.475], ["Si", 0.0, 0.1667, 0.475], ["C", 0.1667, 0.6667, 0.4616], ["C", 0.3333, 0.0, 0.4616], ["C", 0.1667, 0.1667, 0.4616], ["C", 0.3333, 0.5, 0.4616], ["C", 0.5, 0.8333, 0.4616], ["C", 0.5, 0.3333, 0.4616], ["C", 0.6667, 0.6667, 0.4616], ["C", 0.8333, 0.0, 0.4616], ["C", 0.6667, 0.1667, 0.4616], ["C", 0.8333, 0.5, 0.4616], ["C", 0.0, 0.8333, 0.4616], ["C", 0.0, 0.3333, 0.4616], ["Si", 0.1667, 0.6667, 0.4215], ["Si", 0.3333, 0.0, 0.4215], ["Si", 0.1667, 0.1667, 0.4215], ["Si", 0.3333, 0.5, 0.4215], ["Si", 0.5, 0.8333, 0.4215], ["Si", 0.5, 0.3333, 0.4215], ["Si", 0.6667, 0.6667, 0.4215], ["Si", 0.8333, 0.0, 0.4215], ["Si", 0.6667, 0.1667, 0.4215], ["Si", 0.8333, 0.5, 0.4215], ["Si", 0.0, 0.8333, 0.4215], ["Si", 0.0, 0.3333, 0.4215], ["C", 1.0, 0.5, 0.4083], ["C", 0.1667, 0.8333, 0.4083], ["C", 0.0, 0.0, 0.4083], ["C", 0.1667, 0.3333, 0.4083], ["C", 0.3333, 0.6667, 0.4083], ["C", 0.3333, 0.1667, 0.4083], ["C", 0.5, 0.5, 0.4083], ["C", 0.6667, 0.8333, 0.4083], ["C", 0.5, 1.0, 0.4083], ["C", 0.6667, 0.3333, 0.4083], ["C", 0.8333, 0.6667, 0.4083], ["C", 0.8333, 0.1667, 0.4083], ["Si", 1.0, 0.5, 0.3681], ["Si", 0.1667, 0.8333, 0.3681], ["Si", 0.0, 0.0, 0.3681], ["Si", 0.1667, 0.3333, 0.3681], ["Si", 0.3333, 0.6667, 0.3681], ["Si", 0.3333, 0.1667, 0.3681], ["Si", 0.5, 0.5, 0.3681], ["Si", 0.6667, 0.8333, 0.3681], ["Si", 0.5, 1.0, 0.3681], ["Si", 0.6667, 0.3333, 0.3681], ["Si", 0.8333, 0.6667, 0.3681], ["Si", 0.8333, 0.1667, 0.3681], ["C", 0.1667, 0.6667, 0.3547], ["C", 0.3333, 0.0, 0.3547], ["C", 0.1667, 0.1667, 0.3547], ["C", 0.3333, 0.5, 0.3547], ["C", 0.5, 0.8333, 0.3547], ["C", 0.5, 0.3333, 0.3547], ["C", 0.6667, 0.6667, 0.3547], ["C", 0.8333, 0.0, 0.3547], ["C", 0.6667, 0.1667, 0.3547], ["C", 0.8333, 0.5, 0.3547], ["C", 0.0, 0.8333, 0.3547], ["C", 0.0, 0.3333, 0.3547], ["H", 0.1667, 0.6667, 0.3319], ["H", 0.3333, 0.0, 0.3319], ["H", 0.1667, 0.1667, 0.3319], ["H", 0.3333, 0.5, 0.3319], ["H", 0.5, 0.8333, 0.3319], ["H", 0.5, 0.3333, 0.3319], ["H", 0.6667, 0.6667, 0.3319], ["H", 0.8333, 0.0, 0.3319], ["H", 0.6667, 0.1667, 0.3319], ["H", 0.8333, 0.5, 0.3319], ["H", 0.0, 0.8333, 0.3319], ["H", 0.0, 0.3333, 0.3319], ["Si", 0.0029, 0.4993, 0.9997], ["Si", 0.1692, 0.836, 0.0015], ["Si", 0.0001, 0.9962, 0.9988], ["Si", 0.164, 0.3336, 1.0], ["Si", 0.3323, 0.6675, 0.0014], ["Si", 0.3332, 0.1732, 0.9987], ["Si", 0.5002, 0.5077, 0.9999], ["Si", 0.6628, 0.8321, 0.9984], ["Si", 0.5041, 0.0044, 0.0011], ["Si", 0.6698, 0.3356, 0.0009], ["Si", 0.8393, 0.6711, 0.9998], ["Si", 0.8353, 0.1688, 0.0006], ["C", 0.1662, 0.6669, 0.0135], ["C", 0.3374, 0.0062, 0.013], ["C", 0.165, 0.1666, 0.0121], ["C", 0.3317, 0.4997, 0.0137], ["C", 0.5006, 0.8361, 0.0135], ["C", 0.5021, 0.3387, 0.0124], ["C", 0.6702, 0.6704, 0.0126], ["C", 0.8324, 0.9983, 0.0115], ["C", 0.6688, 0.169, 0.0138], ["C", 0.8361, 0.5022, 0.0125], ["C", 0.0017, 0.8346, 0.0145], ["C", 0.0004, 0.3338, 0.0144], ["Si", 0.1663, 0.6662, 0.0536], ["Si", 0.3341, 0.0014, 0.0535], ["Si", 0.1662, 0.1663, 0.053], ["Si", 0.3327, 0.4995, 0.0537], ["Si", 0.5004, 0.834, 0.0536], ["Si", 0.5001, 0.3344, 0.0532], ["Si", 0.6676, 0.6677, 0.0531], ["Si", 0.8331, 0.9991, 0.0528], ["Si", 0.667, 0.1671, 0.0539], ["Si", 0.834, 0.5006, 0.0533], ["Si", 1.0, 0.8336, 0.0539], ["Si", 0.0003, 0.3335, 0.0539], ["C", 0.1667, 0.5, 0.0667], ["C", 0.3333, 0.8333, 0.0667], ["C", 0.1667, 1.0, 0.0667], ["C", 0.3333, 0.3333, 0.0667], ["C", 0.5, 0.6667, 0.0667], ["C", 0.5, 0.1667, 0.0667], ["C", 0.6667, 0.5, 0.0667], ["C", 0.8333, 0.8333, 0.0667], ["C", 0.6667, 1.0, 0.0667], ["C", 0.8333, 0.3333, 0.0667], ["C", 0.0, 0.6667, 0.0667], ["C", 0.0, 0.1667, 0.0667], ["Si", 0.1667, 0.5, 0.1069], ["Si", 0.3333, 0.8333, 0.1069], ["Si", 0.1667, 1.0, 0.1069], ["Si", 0.3333, 0.3333, 0.1069], ["Si", 0.5, 0.6667, 0.1069], ["Si", 0.5, 0.1667, 0.1069], ["Si", 0.6667, 0.5, 0.1069], ["Si", 0.8333, 0.8333, 0.1069], ["Si", 0.6667, 1.0, 0.1069], ["Si", 0.8333, 0.3333, 0.1069], ["Si", 0.0, 0.6667, 0.1069], ["Si", 0.0, 0.1667, 0.1069], ["C", 0.1667, 0.6667, 0.1203], ["C", 0.3333, 0.0, 0.1203], ["C", 0.1667, 0.1667, 0.1203], ["C", 0.3333, 0.5, 0.1203], ["C", 0.5, 0.8333, 0.1203], ["C", 0.5, 0.3333, 0.1203], ["C", 0.6667, 0.6667, 0.1203], ["C", 0.8333, 0.0, 0.1203], ["C", 0.6667, 0.1667, 0.1203], ["C", 0.8333, 0.5, 0.1203], ["C", 0.0, 0.8333, 0.1203], ["C", 0.0, 0.3333, 0.1203], ["Si", 0.1667, 0.6667, 0.1604], ["Si", 0.3333, 0.0, 0.1604], ["Si", 0.1667, 0.1667, 0.1604], ["Si", 0.3333, 0.5, 0.1604], ["Si", 0.5, 0.8333, 0.1604], ["Si", 0.5, 0.3333, 0.1604], ["Si", 0.6667, 0.6667, 0.1604], ["Si", 0.8333, 0.0, 0.1604], ["Si", 0.6667, 0.1667, 0.1604], ["Si", 0.8333, 0.5, 0.1604], ["Si", 0.0, 0.8333, 0.1604], ["Si", 0.0, 0.3333, 0.1604], ["C", 1.0, 0.5, 0.1737], ["C", 0.1667, 0.8333, 0.1737], ["C", 0.0, 0.0, 0.1737], ["C", 0.1667, 0.3333, 0.1737], ["C", 0.3333, 0.6667, 0.1737], ["C", 0.3333, 0.1667, 0.1737], ["C", 0.5, 0.5, 0.1737], ["C", 0.6667, 0.8333, 0.1737], ["C", 0.5, 1.0, 0.1737], ["C", 0.6667, 0.3333, 0.1737], ["C", 0.8333, 0.6667, 0.1737], ["C", 0.8333, 0.1667, 0.1737], ["Si", 1.0, 0.5, 0.2139], ["Si", 0.1667, 0.8333, 0.2139], ["Si", 0.0, 0.0, 0.2139], ["Si", 0.1667, 0.3333, 0.2139], ["Si", 0.3333, 0.6667, 0.2139], ["Si", 0.3333, 0.1667, 0.2139], ["Si", 0.5, 0.5, 0.2139], ["Si", 0.6667, 0.8333, 0.2139], ["Si", 0.5, 1.0, 0.2139], ["Si", 0.6667, 0.3333, 0.2139], ["Si", 0.8333, 0.6667, 0.2139], ["Si", 0.8333, 0.1667, 0.2139], ["C", 0.1667, 0.6667, 0.2273], ["C", 0.3333, 0.0, 0.2273], ["C", 0.1667, 0.1667, 0.2273], ["C", 0.3333, 0.5, 0.2273], ["C", 0.5, 0.8333, 0.2273], ["C", 0.5, 0.3333, 0.2273], ["C", 0.6667, 0.6667, 0.2273], ["C", 0.8333, 0.0, 0.2273], ["C", 0.6667, 0.1667, 0.2273], ["C", 0.8333, 0.5, 0.2273], ["C", 0.0, 0.8333, 0.2273], ["C", 0.0, 0.3333, 0.2273], ["H", 0.1667, 0.6667, 0.25], ["H", 0.3333, 0.0, 0.25], ["H", 0.1667, 0.1667, 0.25], ["H", 0.3333, 0.5, 0.25], ["H", 0.5, 0.8333, 0.25], ["H", 0.5, 0.3333, 0.25], ["H", 0.6667, 0.6667, 0.25], ["H", 0.8333, 0.0, 0.25], ["H", 0.6667, 0.1667, 0.25], ["H", 0.8333, 0.5, 0.25], ["H", 0.0, 0.8333, 0.25], ["H", 0.0, 0.3333, 0.25], ["Ga", 0.3366, 0.0, 0.9503], ["O", 0.2977, 0.1375, 0.6176], ["Si", 0.998, 0.331, 0.9515], ["O", 0.4356, 0.4747, 0.8619], ["Ga", 0.8328, 0.1252, 0.763], ["O", 0.1713, 0.2523, 0.8488], ["O", 0.2397, 0.5203, 0.8794], ["O", 0.4875, 0.5018, 0.6191], ["N", 0.0792, 0.5627, 0.7737], ["O", 0.1682, 0.6867, 0.6648], ["O", 0.6971, 0.7016, 0.7134], ["Ga", 0.9896, 0.2211, 0.831], ["O", 0.4181, 0.2256, 0.665], ["Ga", 0.1197, 0.7997, 0.6875], ["N", 0.2238, 0.7049, 0.8245], ["O", 0.2184, 0.9597, 0.6629], ["O", 0.7236, 0.0025, 0.6804], ["Si", 0.8189, 0.4604, 0.8541], ["Si", 0.3738, 0.0516, 0.7967], ["O", 0.2238, 0.7418, 0.9021], ["N", 0.1696, 0.8448, 0.9656], ["Si", 0.9061, 0.4626, 0.7639], ["O", 0.3358, 0.9691, 0.7665], ["N", 0.4464, 0.2334, 0.8558], ["Si", 0.0148, 0.8303, 0.9515], ["N", 0.8651, 0.7921, 0.8018], ["Ga", 0.5, 0.7949, 0.6754], ["O", 0.9086, 0.4357, 0.8786], ["O", 0.3032, 0.5338, 0.797], ["O", 0.4828, 0.2233, 0.7908], ["N", 0.6732, 0.851, 0.6201], ["N", 0.2018, 0.3671, 0.6184], ["O", 0.0992, 0.9762, 0.7517], ["N", 0.6802, 0.5024, 0.6777], ["O", 0.6944, 0.1964, 0.9055], ["N", 0.4524, 0.7403, 0.7123], ["N", 0.6497, 0.1983, 0.7031], ["O", 0.8901, 0.461, 0.7296], ["O", 0.5055, 0.3217, 0.914], ["Ga", 0.2133, 0.6577, 0.7432], ["O", 0.4499, 0.8112, 0.8704], ["N", 0.5709, 0.6727, 0.7602], ["O", 0.4966, 0.9963, 0.6138], ["O", 0.1907, 0.8058, 0.725], ["Si", 0.4805, 0.6668, 0.9501], ["O", 0.0431, 0.4038, 0.8212], ["N", 0.1861, 0.5139, 0.7174], ["N", 0.2023, 0.0098, 0.8109], ["O", 0.8071, 0.8053, 0.6634], ["Si", 0.5443, 0.4199, 0.8513], ["O", 0.69, 0.4716, 0.8709], ["O", 0.1384, 0.3266, 0.9649], ["O", 0.0902, 0.3937, 0.6662], ["Ga", 0.0434, 0.2367, 0.641], ["O", 0.3994, 0.7613, 0.7645], ["N", 0.1547, 0.9173, 0.8651], ["N", 0.3916, 0.5862, 0.6661], ["O", 0.9686, 0.9742, 0.6172], ["Ga", 0.7498, 0.8763, 0.8054], ["O", 0.8013, 0.5058, 0.7845], ["Si", 0.3474, 0.5579, 0.7023], ["Si", 0.5802, 0.5645, 0.7331], ["N", 0.5563, 0.7833, 0.8126], ["Si", 0.2532, 0.1214, 0.6514], ["Ga", 0.247, 0.1064, 0.8475], ["Ga", 0.0011, 0.3901, 0.7052], ["Ga", 0.5713, 0.4014, 0.6471], ["O", 0.008, 0.4795, 0.9649], ["O", 0.6287, 0.8094, 0.9637], ["N", 0.9123, 0.0761, 0.7973], ["Ga", 0.6571, 0.0096, 0.6395], ["Si", 0.1841, 0.8714, 0.8973], ["N", 0.498, 0.522, 0.963], ["Si", 0.7801, 0.6797, 0.6863], ["Si", 0.339, 0.6882, 0.8915], ["N", 0.8401, 0.1779, 0.624], ["O", 0.5136, 0.021, 0.9644], ["O", 0.4571, 0.003, 0.8189], ["Si", 0.7975, 0.6172, 0.8093], ["O", 0.3453, 0.6612, 0.6156], ["O", 0.8689, 0.6882, 0.9648], ["N", 0.6521, 0.3344, 0.6202], ["Ga", 0.2988, 0.1972, 0.9215], ["Ga", 0.4627, 0.0955, 0.6883], ["O", 0.8089, 0.2856, 0.7745], ["N", 0.6766, 0.9858, 0.7406], ["Si", 0.2676, 0.3854, 0.8731], ["Ga", 0.5097, 0.1852, 0.8891], ["Ga", 0.8169, 0.3454, 0.6347], ["O", 0.897, 0.2043, 0.7217], ["O", 0.9383, 0.7213, 0.6976], ["Ga", 0.7044, 0.3949, 0.7084], ["O", 0.7439, 0.3211, 0.8335], ["N", 0.9986, 0.5009, 0.6204], ["Ga", 0.6833, 0.1742, 0.9458], ["O", 0.4208, 0.4738, 0.7179], ["O", 0.0002, 0.97, 0.964], ["Si", 0.2377, 0.9671, 0.7399], ["N", 0.4695, 0.9446, 0.6642], ["O", 0.6288, 0.512, 0.8213], ["N", 0.8412, 0.1863, 0.9643], ["N", 0.3485, 0.1853, 0.9618], ["Si", 0.4558, 0.6681, 0.7861], ["O", 0.0408, 0.8359, 0.9176], ["O", 0.6338, 0.4514, 0.7393], ["O", 0.2298, 0.2919, 0.9024], ["Si", 0.3471, 0.5232, 0.6323], ["Ga", 0.0347, 0.9675, 0.7878], ["Si", 0.8174, 0.8309, 0.6299], ["Ga", 0.5289, 0.3759, 0.9504], ["Si", 0.158, 0.55, 0.805], ["O", 0.3445, 0.6649, 0.967], ["Ga", 0.4266, 0.8262, 0.8321], ["O", 0.1272, 0.1506, 0.6611], ["O", 0.8219, 0.6907, 0.6164], ["Si", 0.8709, 0.2768, 0.8901], ["Si", 0.057, 0.5236, 0.6539], ["Si", 0.5465, 0.808, 0.7417], ["O", 0.4405, 0.6769, 0.9175], ["Ga", 0.3205, 0.8793, 0.6376], ["O", 0.6673, 0.3299, 0.9649], ["O", 0.8999, 0.4391, 0.6723], ["O", 0.1708, 0.8247, 0.6144], ["O", 0.3277, 0.0762, 0.7151], ["Ga", 0.1409, 0.8147, 0.8325], ["O", 0.8857, 0.1805, 0.8658], ["O", 0.9054, 0.6115, 0.835], ["N", 0.3317, 0.034, 0.9108], ["Ga", 0.6692, 0.3001, 0.7982], ["O", 0.9765, 0.3151, 0.9176], ["Si", 0.7277, 0.0936, 0.7088]]}, "structure_after_r2scan": {"lattice_angstrom": [[9.228, 5.328, 0.0], [-9.228, 5.328, 0.0], [0.0, 0.0, 47.093]], "sites_fractional": [["Si", 0.0018, 0.5015, 0.5842], ["Si", 0.1672, 0.8303, 0.5807], ["Si", 0.9936, 0.9938, 0.5821], ["Si", 0.1731, 0.3395, 0.5826], ["Si", 0.334, 0.6664, 0.5802], ["Si", 0.3238, 0.1586, 0.583], ["Si", 0.4991, 0.4996, 0.5819], ["Si", 0.6621, 0.8348, 0.5823], ["Si", 0.498, 0.0004, 0.5792], ["Si", 0.6605, 0.3319, 0.5837], ["Si", 0.8313, 0.6666, 0.5814], ["Si", 0.8354, 0.1674, 0.584], ["C", 0.1659, 0.6633, 0.5682], ["C", 0.3311, 0.0001, 0.5676], ["C", 0.1612, 0.1644, 0.5698], ["C", 0.3364, 0.5016, 0.5676], ["C", 0.4985, 0.8331, 0.5674], ["C", 0.4937, 0.3296, 0.5701], ["C", 0.664, 0.6665, 0.5687], ["C", 0.8312, 0.0005, 0.5688], ["C", 0.669, 0.1691, 0.5693], ["C", 0.8319, 0.499, 0.57], ["C", 0.9997, 0.8318, 0.5683], ["C", 0.0011, 0.3339, 0.5701], ["Si", 0.166, 0.6652, 0.5284], ["Si", 0.3327, 0.0003, 0.5281], ["Si", 0.1651, 0.1659, 0.5291], ["Si", 0.334, 0.5002, 0.5281], ["Si", 0.5, 0.8328, 0.528], ["Si", 0.4988, 0.3324, 0.5291], ["Si", 0.6657, 0.6665, 0.5286], ["Si", 0.8331, 0.0008, 0.5288], ["Si", 0.6683, 0.1678, 0.5289], ["Si", 0.8334, 0.4997, 0.5293], ["Si", 0.0, 0.8331, 0.5285], ["Si", 0.9997, 0.3329, 0.5294], ["C", 0.1667, 0.5, 0.5152], ["C", 0.3333, 0.8333, 0.5152], ["C", 0.1667, 1.0, 0.5152], ["C", 0.3333, 0.3333, 0.5152], ["C", 0.5, 0.6667, 0.5152], ["C", 0.5, 0.1667, 0.5152], ["C", 0.6667, 0.5, 0.5152], ["C", 0.8333, 0.8333, 0.5152], ["C", 0.6667, 1.0, 0.5152], ["C", 0.8333, 0.3333, 0.5152], ["C", 0.0, 0.6667, 0.5152], ["C", 0.0, 0.1667, 0.5152], ["Si", 0.1667, 0.5, 0.475], ["Si", 0.3333, 0.8333, 0.475], ["Si", 0.1667, 1.0, 0.475], ["Si", 0.3333, 0.3333, 0.475], ["Si", 0.5, 0.6667, 0.475], ["Si", 0.5, 0.1667, 0.475], ["Si", 0.6667, 0.5, 0.475], ["Si", 0.8333, 0.8333, 0.475], ["Si", 0.6667, 1.0, 0.475], ["Si", 0.8333, 0.3333, 0.475], ["Si", 0.0, 0.6667, 0.475], ["Si", 0.0, 0.1667, 0.475], ["C", 0.1667, 0.6667, 0.4616], ["C", 0.3333, 0.0, 0.4616], ["C", 0.1667, 0.1667, 0.4616], ["C", 0.3333, 0.5, 0.4616], ["C", 0.5, 0.8333, 0.4616], ["C", 0.5, 0.3333, 0.4616], ["C", 0.6667, 0.6667, 0.4616], ["C", 0.8333, 0.0, 0.4616], ["C", 0.6667, 0.1667, 0.4616], ["C", 0.8333, 0.5, 0.4616], ["C", 0.0, 0.8333, 0.4616], ["C", 0.0, 0.3333, 0.4616], ["Si", 0.1667, 0.6667, 0.4215], ["Si", 0.3333, 0.0, 0.4215], ["Si", 0.1667, 0.1667, 0.4215], ["Si", 0.3333, 0.5, 0.4215], ["Si", 0.5, 0.8333, 0.4215], ["Si", 0.5, 0.3333, 0.4215], ["Si", 0.6667, 0.6667, 0.4215], ["Si", 0.8333, 0.0, 0.4215], ["Si", 0.6667, 0.1667, 0.4215], ["Si", 0.8333, 0.5, 0.4215], ["Si", 0.0, 0.8333, 0.4215], ["Si", 0.0, 0.3333, 0.4215], ["C", 1.0, 0.5, 0.4083], ["C", 0.1667, 0.8333, 0.4083], ["C", 0.0, 0.0, 0.4083], ["C", 0.1667, 0.3333, 0.4083], ["C", 0.3333, 0.6667, 0.4083], ["C", 0.3333, 0.1667, 0.4083], ["C", 0.5, 0.5, 0.4083], ["C", 0.6667, 0.8333, 0.4083], ["C", 0.5, 1.0, 0.4083], ["C", 0.6667, 0.3333, 0.4083], ["C", 0.8333, 0.6667, 0.4083], ["C", 0.8333, 0.1667, 0.4083], ["Si", 1.0, 0.5, 0.3681], ["Si", 0.1667, 0.8333, 0.3681], ["Si", 0.0, 0.0, 0.3681], ["Si", 0.1667, 0.3333, 0.3681], ["Si", 0.3333, 0.6667, 0.3681], ["Si", 0.3333, 0.1667, 0.3681], ["Si", 0.5, 0.5, 0.3681], ["Si", 0.6667, 0.8333, 0.3681], ["Si", 0.5, 1.0, 0.3681], ["Si", 0.6667, 0.3333, 0.3681], ["Si", 0.8333, 0.6667, 0.3681], ["Si", 0.8333, 0.1667, 0.3681], ["C", 0.1667, 0.6667, 0.3547], ["C", 0.3333, 0.0, 0.3547], ["C", 0.1667, 0.1667, 0.3547], ["C", 0.3333, 0.5, 0.3547], ["C", 0.5, 0.8333, 0.3547], ["C", 0.5, 0.3333, 0.3547], ["C", 0.6667, 0.6667, 0.3547], ["C", 0.8333, 0.0, 0.3547], ["C", 0.6667, 0.1667, 0.3547], ["C", 0.8333, 0.5, 0.3547], ["C", 0.0, 0.8333, 0.3547], ["C", 0.0, 0.3333, 0.3547], ["H", 0.1667, 0.6667, 0.3319], ["H", 0.3333, 0.0, 0.3319], ["H", 0.1667, 0.1667, 0.3319], ["H", 0.3333, 0.5, 0.3319], ["H", 0.5, 0.8333, 0.3319], ["H", 0.5, 0.3333, 0.3319], ["H", 0.6667, 0.6667, 0.3319], ["H", 0.8333, 0.0, 0.3319], ["H", 0.6667, 0.1667, 0.3319], ["H", 0.8333, 0.5, 0.3319], ["H", 0.0, 0.8333, 0.3319], ["H", 0.0, 0.3333, 0.3319], ["Si", 0.0023, 0.4975, 0.9996], ["Si", 0.169, 0.834, 0.0014], ["Si", 0.9998, 0.995, 0.9987], ["Si", 0.1636, 0.3322, 0.9999], ["Si", 0.3323, 0.6658, 0.0012], ["Si", 0.3326, 0.1708, 0.9984], ["Si", 0.4999, 0.5057, 0.9997], ["Si", 0.6622, 0.8298, 0.9983], ["Si", 0.5038, 0.0023, 0.0011], ["Si", 0.6694, 0.3338, 0.0007], ["Si", 0.8389, 0.6696, 0.9997], ["Si", 0.8347, 0.167, 0.0004], ["C", 0.1662, 0.6652, 0.0134], ["C", 0.3371, 0.0042, 0.013], ["C", 0.1649, 0.1655, 0.0121], ["C", 0.3314, 0.4983, 0.0137], ["C", 0.5003, 0.8346, 0.0135], ["C", 0.5015, 0.3366, 0.0123], ["C", 0.6699, 0.6686, 0.0126], ["C", 0.8321, 0.9968, 0.0114], ["C", 0.6683, 0.1675, 0.0138], ["C", 0.8357, 0.5007, 0.0124], ["C", 0.0015, 0.8334, 0.0145], ["C", 0.0001, 0.3324, 0.0145], ["Si", 0.1662, 0.6657, 0.0535], ["Si", 0.3341, 0.0011, 0.0534], ["Si", 0.1661, 0.1661, 0.0529], ["Si", 0.3326, 0.4991, 0.0535], ["Si", 0.5003, 0.8337, 0.0536], ["Si", 0.5, 0.3341, 0.0531], ["Si", 0.6676, 0.6674, 0.0531], ["Si", 0.833, 0.9987, 0.0527], ["Si", 0.6669, 0.1667, 0.0538], ["Si", 0.8339, 0.5003, 0.0532], ["Si", 0.9999, 0.8334, 0.0538], ["Si", 0.0002, 0.3332, 0.0538], ["C", 0.1667, 0.5, 0.0667], ["C", 0.3333, 0.8333, 0.0667], ["C", 0.1667, 1.0, 0.0667], ["C", 0.3333, 0.3333, 0.0667], ["C", 0.5, 0.6667, 0.0667], ["C", 0.5, 0.1667, 0.0667], ["C", 0.6667, 0.5, 0.0667], ["C", 0.8333, 0.8333, 0.0667], ["C", 0.6667, 1.0, 0.0667], ["C", 0.8333, 0.3333, 0.0667], ["C", 0.0, 0.6667, 0.0667], ["C", 0.0, 0.1667, 0.0667], ["Si", 0.1667, 0.5, 0.1069], ["Si", 0.3333, 0.8333, 0.1069], ["Si", 0.1667, 1.0, 0.1069], ["Si", 0.3333, 0.3333, 0.1069], ["Si", 0.5, 0.6667, 0.1069], ["Si", 0.5, 0.1667, 0.1069], ["Si", 0.6667, 0.5, 0.1069], ["Si", 0.8333, 0.8333, 0.1069], ["Si", 0.6667, 1.0, 0.1069], ["Si", 0.8333, 0.3333, 0.1069], ["Si", 0.0, 0.6667, 0.1069], ["Si", 0.0, 0.1667, 0.1069], ["C", 0.1667, 0.6667, 0.1203], ["C", 0.3333, 0.0, 0.1203], ["C", 0.1667, 0.1667, 0.1203], ["C", 0.3333, 0.5, 0.1203], ["C", 0.5, 0.8333, 0.1203], ["C", 0.5, 0.3333, 0.1203], ["C", 0.6667, 0.6667, 0.1203], ["C", 0.8333, 0.0, 0.1203], ["C", 0.6667, 0.1667, 0.1203], ["C", 0.8333, 0.5, 0.1203], ["C", 0.0, 0.8333, 0.1203], ["C", 0.0, 0.3333, 0.1203], ["Si", 0.1667, 0.6667, 0.1604], ["Si", 0.3333, 0.0, 0.1604], ["Si", 0.1667, 0.1667, 0.1604], ["Si", 0.3333, 0.5, 0.1604], ["Si", 0.5, 0.8333, 0.1604], ["Si", 0.5, 0.3333, 0.1604], ["Si", 0.6667, 0.6667, 0.1604], ["Si", 0.8333, 0.0, 0.1604], ["Si", 0.6667, 0.1667, 0.1604], ["Si", 0.8333, 0.5, 0.1604], ["Si", 0.0, 0.8333, 0.1604], ["Si", 0.0, 0.3333, 0.1604], ["C", 1.0, 0.5, 0.1737], ["C", 0.1667, 0.8333, 0.1737], ["C", 0.0, 0.0, 0.1737], ["C", 0.1667, 0.3333, 0.1737], ["C", 0.3333, 0.6667, 0.1737], ["C", 0.3333, 0.1667, 0.1737], ["C", 0.5, 0.5, 0.1737], ["C", 0.6667, 0.8333, 0.1737], ["C", 0.5, 1.0, 0.1737], ["C", 0.6667, 0.3333, 0.1737], ["C", 0.8333, 0.6667, 0.1737], ["C", 0.8333, 0.1667, 0.1737], ["Si", 1.0, 0.5, 0.2139], ["Si", 0.1667, 0.8333, 0.2139], ["Si", 0.0, 0.0, 0.2139], ["Si", 0.1667, 0.3333, 0.2139], ["Si", 0.3333, 0.6667, 0.2139], ["Si", 0.3333, 0.1667, 0.2139], ["Si", 0.5, 0.5, 0.2139], ["Si", 0.6667, 0.8333, 0.2139], ["Si", 0.5, 1.0, 0.2139], ["Si", 0.6667, 0.3333, 0.2139], ["Si", 0.8333, 0.6667, 0.2139], ["Si", 0.8333, 0.1667, 0.2139], ["C", 0.1667, 0.6667, 0.2273], ["C", 0.3333, 0.0, 0.2273], ["C", 0.1667, 0.1667, 0.2273], ["C", 0.3333, 0.5, 0.2273], ["C", 0.5, 0.8333, 0.2273], ["C", 0.5, 0.3333, 0.2273], ["C", 0.6667, 0.6667, 0.2273], ["C", 0.8333, 0.0, 0.2273], ["C", 0.6667, 0.1667, 0.2273], ["C", 0.8333, 0.5, 0.2273], ["C", 0.0, 0.8333, 0.2273], ["C", 0.0, 0.3333, 0.2273], ["H", 0.1667, 0.6667, 0.25], ["H", 0.3333, 0.0, 0.25], ["H", 0.1667, 0.1667, 0.25], ["H", 0.3333, 0.5, 0.25], ["H", 0.5, 0.8333, 0.25], ["H", 0.5, 0.3333, 0.25], ["H", 0.6667, 0.6667, 0.25], ["H", 0.8333, 0.0, 0.25], ["H", 0.6667, 0.1667, 0.25], ["H", 0.8333, 0.5, 0.25], ["H", 0.0, 0.8333, 0.25], ["H", 0.0, 0.3333, 0.25], ["Ga", 0.337, 0.9962, 0.9503], ["O", 0.2966, 0.1327, 0.6172], ["Si", 0.9975, 0.3285, 0.9516], ["O", 0.4346, 0.4672, 0.8614], ["Ga", 0.8323, 0.115, 0.7641], ["O", 0.1714, 0.2454, 0.8489], ["O", 0.2397, 0.5143, 0.8793], ["O", 0.4879, 0.501, 0.6186], ["N", 0.0778, 0.5492, 0.7741], ["O", 0.1674, 0.6791, 0.6644], ["O", 0.6955, 0.6896, 0.7138], ["Ga", 0.9879, 0.211, 0.8314], ["O", 0.4206, 0.2152, 0.6646], ["Ga", 0.1225, 0.7935, 0.6878], ["N", 0.2229, 0.6963, 0.8243], ["O", 0.2218, 0.9508, 0.6629], ["O", 0.7187, 0.9824, 0.6834], ["Si", 0.8181, 0.4529, 0.8542], ["Si", 0.3732, 0.0435, 0.7967], ["O", 0.2221, 0.7353, 0.9022], ["N", 0.1693, 0.8439, 0.9655], ["Si", 0.9042, 0.4508, 0.7645], ["O", 0.3369, 0.9624, 0.7664], ["N", 0.4455, 0.2259, 0.8558], ["Si", 0.0145, 0.8286, 0.9516], ["N", 0.8627, 0.7813, 0.801], ["Ga", 0.5267, 0.8001, 0.6776], ["O", 0.9087, 0.43, 0.8787], ["O", 0.301, 0.5214, 0.798], ["O", 0.4816, 0.2156, 0.791], ["N", 0.6712, 0.8444, 0.6192], ["N", 0.203, 0.3661, 0.6183], ["O", 0.101, 0.9704, 0.7519], ["N", 0.6793, 0.4907, 0.6783], ["O", 0.6945, 0.1923, 0.9056], ["N", 0.4509, 0.7359, 0.713], ["N", 0.6498, 0.1862, 0.703], ["O", 0.8864, 0.4505, 0.7303], ["O", 0.5043, 0.3165, 0.9138], ["Ga", 0.2111, 0.6475, 0.7436], ["O", 0.4475, 0.8053, 0.8705], ["N", 0.5657, 0.6592, 0.7606], ["O", 0.4939, 0.9907, 0.6133], ["O", 0.1861, 0.7947, 0.7258], ["Si", 0.4798, 0.663, 0.9501], ["O", 0.0408, 0.3939, 0.8219], ["N", 0.1837, 0.5092, 0.7167], ["N", 0.2019, 0.9999, 0.811], ["O", 0.7946, 0.7899, 0.6631], ["Si", 0.5436, 0.4119, 0.8513], ["O", 0.6893, 0.4646, 0.8709], ["O", 0.1381, 0.3247, 0.9649], ["O", 0.0911, 0.3862, 0.6661], ["Ga", 0.0466, 0.231, 0.6409], ["O", 0.3957, 0.7487, 0.7655], ["N", 0.1548, 0.9096, 0.865], ["N", 0.3973, 0.5866, 0.6662], ["O", 0.9644, 0.9674, 0.6172], ["Ga", 0.7478, 0.8648, 0.8059], ["O", 0.7994, 0.4946, 0.7848], ["Si", 0.347, 0.5552, 0.7019], ["Si", 0.5758, 0.5525, 0.7333], ["N", 0.5545, 0.7726, 0.8129], ["Si", 0.2556, 0.1116, 0.6511], ["Ga", 0.2463, 0.0986, 0.8474], ["Ga", 0.9978, 0.381, 0.7056], ["Ga", 0.5712, 0.3927, 0.6474], ["O", 0.0075, 0.4773, 0.9648], ["O", 0.6276, 0.8058, 0.9637], ["N", 0.912, 0.0657, 0.7981], ["Ga", 0.649, 0.0004, 0.6369], ["Si", 0.1835, 0.8658, 0.8974], ["N", 0.4972, 0.5182, 0.9628], ["Si", 0.7782, 0.6689, 0.6865], ["Si", 0.3372, 0.682, 0.8915], ["N", 0.8376, 0.1706, 0.6237], ["O", 0.5136, 0.0182, 0.9645], ["O", 0.4576, 0.9949, 0.8187], ["Si", 0.7961, 0.6074, 0.8092], ["O", 0.3444, 0.6597, 0.6156], ["O", 0.869, 0.6867, 0.9648], ["N", 0.6512, 0.3289, 0.62], ["Ga", 0.298, 0.1911, 0.9214], ["Ga", 0.4636, 0.082, 0.6875], ["O", 0.807, 0.2744, 0.7752], ["N", 0.6744, 0.9751, 0.7424], ["Si", 0.2673, 0.379, 0.873], ["Ga", 0.5085, 0.1787, 0.8891], ["Ga", 0.8144, 0.337, 0.6349], ["O", 0.8957, 0.1949, 0.7228], ["O", 0.9391, 0.715, 0.6963], ["Ga", 0.6991, 0.3814, 0.7092], ["O", 0.7425, 0.3125, 0.834], ["N", 0.9956, 0.4943, 0.6205], ["Ga", 0.6829, 0.1717, 0.946], ["O", 0.418, 0.4678, 0.7174], ["O", 0.9999, 0.968, 0.9639], ["Si", 0.2378, 0.9586, 0.74], ["N", 0.4739, 0.9335, 0.6634], ["O", 0.6276, 0.5034, 0.8213], ["N", 0.8408, 0.1844, 0.9642], ["N", 0.3494, 0.1814, 0.9615], ["Si", 0.4532, 0.6555, 0.7869], ["O", 0.0408, 0.8337, 0.9177], ["O", 0.6256, 0.4366, 0.7397], ["O", 0.2301, 0.2868, 0.9024], ["Si", 0.3497, 0.5223, 0.6326], ["Ga", 0.0343, 0.9587, 0.788], ["Si", 0.8134, 0.8232, 0.6298], ["Ga", 0.5273, 0.3719, 0.9502], ["Si", 0.1565, 0.5393, 0.8056], ["O", 0.3446, 0.6629, 0.9669], ["Ga", 0.4258, 0.8178, 0.832], ["O", 0.1303, 0.143, 0.6605], ["O", 0.8198, 0.6853, 0.6158], ["Si", 0.8708, 0.2714, 0.8903], ["Si", 0.0551, 0.5144, 0.654], ["Si", 0.5423, 0.797, 0.7429], ["O", 0.44, 0.6721, 0.9175], ["Ga", 0.3179, 0.8554, 0.6381], ["O", 0.6661, 0.3273, 0.9647], ["O", 0.8991, 0.4294, 0.6725], ["O", 0.1731, 0.8212, 0.6145], ["O", 0.3272, 0.0624, 0.7144], ["Ga", 0.14, 0.8059, 0.8326], ["O", 0.885, 0.1738, 0.8663], ["O", 0.9048, 0.6031, 0.835], ["N", 0.3315, 0.0285, 0.9108], ["Ga", 0.667, 0.2884, 0.7988], ["O", 0.9775, 0.312, 0.9177], ["Si", 0.7257, 0.0815, 0.7106]]}, "definitions": "The barrier for holes is the channel's valence edge less the insulator's, and that for electrons is the insulator's conduction edge less the channel's. By our own rule, the glass's valence edge passes over one filled level for every 20 anions, which in oxides usually puts it 0.2 to 0.7 eV under the highest, and with nitrogen can put it further. Its conduction edge passes over up to as many empty levels that are spread over fewer than ten atoms.", "run_times": ["r²SCAN and HSE06 on the channel's crystal (8 atoms): 8 s on 16 vCPUs (Intel Xeon).", "melt, quench and vibrations of the glass with PET-MAD, 6 runs (126 atoms): 2,041 to 3,072 s each on 4 vCPUs (AMD EPYC).", "r²SCAN relaxation of the glass in the DFT code, 6 runs (126 atoms): 145 to 223 s each on 16 vCPUs (AMD EPYC).", "levels of the glass in the DFT code, once with HSE06 and twice with dielectric-dependent PBE0, 6 runs (126 atoms): 369 to 1,123 s each on 16 vCPUs (AMD EPYC, Intel Xeon).", "melt and quench of the insulator on the channel with PET-MAD, 10 runs (299 atoms): 1,164 to 3,188 s each on 16 vCPUs (AMD EPYC).", "r²SCAN relaxation of the stack in the DFT code, 10 runs (395 atoms): 195 to 670 s each on 16 vCPUs (AMD EPYC, Intel Xeon)."]}